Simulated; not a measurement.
{"formula": "CaPtGa", "space_group": "P6_3/mmc", "property": "plasma frequency and Fermi velocity", "method": {"name": "r²SCAN", "program": "The DFT code and BoltzTraP2 26.3.1", "known_error": "In our tests on 28 metals, its plasma frequencies missed the measured ones by 13% in the median and were mostly too high, most of all in the magnets Fe and FeSn, at 1.7 and 2.6 times the measured."}, "notes": ["BoltzTraP2 interpolated the bands from 5958 irreducible k-points. The sums over the Fermi surface are at 300 K, without spin–orbit coupling. The plasma frequency is Drude's, unscreened. All electrons are taken to have one mean free path λ, which isn't calculated. Correlations that make electrons heavier are left out."], "values": {"plasma_frequency_eV": 6.35, "rms_fermi_velocity_1e5_m_per_s": 7.47, "resistivity_times_mean_free_path_1e-16_ohm_m2": 9.91, "lowest_plasma_frequency_eV": 5.27, "highest_plasma_frequency_eV": 6.83, "resistivity_times_mean_free_path_along_best_axis_1e-16_ohm_m2": 8.57, "resistivity_times_mean_free_path_along_worst_axis_1e-16_ohm_m2": 14.4}, "structure": {"cell": {"a": 4.328, "c": 7.784}, "sites": [["Ca", "2a", 0, 0, 0], ["Pt", "2c", "1/3", "2/3", 0.25], ["Ga", "2d", "1/3", "2/3", 0.75]], "relaxed_in": "r²SCAN", "starting_structure": "a calculated one from the Open Quantum Materials Database"}, "ground_state": {"method": "r²SCAN", "program": "dft", "energy_above_hull_meV_per_atom": 59, "magnetic_order": "none"}, "notes_on_the_results": {"notes": ["The plasma frequency is 6.83 eV in the ab plane and 5.27 along c, with a root mean square of 6.35. On their own k-mesh, these sums have 0.58 states per eV and atom at the Fermi level.", "The resistivity times λ is 8.57 × 10⁻¹⁶ Ω m² in the ab plane and 14.4 along c, with a harmonic mean of 9.91.", "The remaining notes are on the crystal's structure and ground state.", "The crystal lies 59 meV per atom above another structure of this formula, a measured one (COD 1527281) in space group Pnma."]}, "run_times": {"this_property": ["r²SCAN single point with band energies, 2 runs (6 atoms, 405 k-points): 13 s (bands at 64 k-points) and 18 s (bands at 135 k-points) on 4 vCPUs (Intel Xeon).", "r²SCAN single point with band energies, 11 runs (6 atoms, 405 k-points): from 7 s (bands at 320 k-points) to 39 s (bands at 1,986 k-points) on 16 vCPUs (Intel Xeon), summing to 3.2 min.", "BoltzTraP2, band interpolation and Boltzmann transport, 5 runs (6 atoms): from 17 s (6 bands, 135 irreducible k-points) to 61 s (6 bands, 2,197 irreducible k-points) on 4 vCPUs (AMD EPYC), summing to 2.4 min.", "BoltzTraP2, band interpolation and Boltzmann transport (6 atoms, 6 bands, 5,958 irreducible k-points): 3.5 min on 32 vCPUs (AMD EPYC).", "Together these used 2.9 vCPU-hours."]}}